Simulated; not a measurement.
{"formula": "ErPdBi", "space_group": "F-43m", "property": "relaxed structure and ground state", "method": {"name": "PBE", "program": "our DFT code", "in_general": "The crystal is relaxed with density functional theory in our DFT code, a plane-wave PAW code, using PBE, a GGA functional, with spin. DFT starts from a learned potential's guess (PET-MAD or PET-OMat) where that lies near the starting structure, and from the starting structure too where the guess goes far. A few collinear magnetic orders are tried wherever a moment survives, and the relaxation keeps the starting symmetry unless such an order lowers it. All this is at 0 K, for perfectly ordered crystals, without zero-point energy, spin–orbit coupling, a Hubbard U or long-range dispersion forces.", "caveats": ["Holding 4f in the core can leave false steps in formation energy against La and Lu, which keep it in the valence. We haven't measured them in PBE. A frozen 4f shell overstates the lanthanides' contraction. In our r²SCAN tests against measured cells, insulators' volumes were typically 2% too large with Pr or Nd and 1 to 2% too small with Dy to Tm, against 0.5% too large with Y, La or Lu.", "Our PAW files hold the 4f electrons of Er in the core, as those of a trivalent ion, so its 4f moments and levels are left out unless a method treats that shell by name."]}, "notes": ["Er is calculated as trivalent, with its 4f electrons held in the core, so their moment and levels are left out. Its PAW file is pslibrary's, regenerated by Quantum ESPRESSO 7.5's atomic code with an added f projector that was set by agreement with VASP.", "Holding 4f in the core can leave false steps in formation energy against La and Lu, which keep it in the valence. We haven't measured them in PBE. A frozen 4f shell overstates the lanthanides' contraction. In our r²SCAN tests against measured cells, insulators' volumes were typically 2% too large with Pr or Nd and 1 to 2% too small with Dy to Tm, against 0.5% too large with Y, La or Lu."], "values": {"volume_Å3_per_atom": 24.96, "density_g_per_cm3": 10.7, "formation_energy_eV_per_atom": -0.925, "band_gap_eV": 0.0, "magnetic_order_without_4f_moments": "none"}, "structure": {"cell": {"a": 6.691}, "sites": [["Er", "4a", 0, 0, 0], ["Pd", "4c", 0.25, 0.25, 0.25], ["Bi", "4b", 0.5, 0.5, 0.5]], "relaxed_in": "PBE", "starting_structure": "a calculated one from the Materials Project", "before_relaxation": {"space_group": "F-43m", "cell": {"a": 6.642}, "sites": [["Er", "4a", 0, 0, 0], ["Pd", "4c", 0.25, 0.25, 0.25], ["Bi", "4b", 0.5, 0.5, 0.5]]}}, "notes_on_the_results": {"notes": ["Relaxed ErPdBi: space group F-43m, 3 atoms in the primitive cell, 24.96 Å³ per atom, 10.70 g/cm³", "Neighbours: Er has 4 Pd at 2.90 Å and 6 Bi at 3.35 Å. Pd has 4 Bi at 2.90 Å and 4 Er at 2.90 Å. Bi has 4 Pd at 2.90 Å and 6 Er at 3.35 Å.", "Formation energy: −0.925 eV per atom, from hcp Er (space group P6_3/mmc), fcc Pd (space group Fm-3m) and rhombohedral Bi (space group R-3m).", "Magnetism: no moments. No lower state came from starting with parallel spins. Er's 4f moment is left out, since its 4f electrons are held in the core.", "Band gap (PBE): none, or under 0.05 eV, as the valence and conduction bands touch or nearly do. The density of states at the Fermi level, averaged over about 0.1 eV, is 0.02 per eV per atom."]}, "run_times": {"this_calculation": ["The learned potential PET-OMat, first guess at the structure, which DFT may not use (3 atoms): 15 s on 4 vCPUs (AMD EPYC).", "Our DFT code, PBE single point, 4 runs (3 atoms): from 2 s (432 k-points, light settings) to 6 s (432 k-points, spin-polarised, light settings) on 4 vCPUs (Intel Xeon), summing to 16 s.", "Our DFT code, PBE relaxation, 2 runs (3 atoms, 4 steps): 9 s (8×8×8 k-mesh) and 29 s (14×14×14 k-mesh) on 4 vCPUs (Intel Xeon).", "Our DFT code, PBE single point with band energies, 3 runs (3 atoms, 9×9×9 k-mesh): from 4 s (bands at 2 k-points) to 15 s (bands at 332 k-points) on 4 vCPUs (Intel Xeon), summing to 26 s.", "Together these used 6.3 vCPU-minutes."]}}